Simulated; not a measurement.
{"formula": "NbPtCu", "space_group": "P-6m2", "property": "plasma frequency and Fermi velocity", "method": {"name": "r²SCAN", "program": "The DFT code and BoltzTraP2 26.3.1", "known_error": "In our tests on 28 metals, its plasma frequencies missed the measured ones by 13% in the median and were mostly too high, most of all in the magnets Fe and FeSn, at 1.7 and 2.6 times the measured."}, "notes": ["BoltzTraP2 interpolated the bands from 351 irreducible k-points. The sums over the Fermi surface are at 300 K, without spin–orbit coupling. The plasma frequency is Drude's, unscreened. All electrons are taken to have one mean free path λ, which isn't calculated. Correlations that make electrons heavier are left out."], "values": {"plasma_frequency_eV": 6.2, "rms_fermi_velocity_1e5_m_per_s": 5.86, "resistivity_times_mean_free_path_1e-16_ohm_m2": 7.8, "lowest_plasma_frequency_eV": 5.72, "highest_plasma_frequency_eV": 7.06, "resistivity_times_mean_free_path_along_best_axis_1e-16_ohm_m2": 6.07, "resistivity_times_mean_free_path_along_worst_axis_1e-16_ohm_m2": 9.1}, "structure": {"cell": {"a": 4.346, "c": 2.72}, "sites": [["Nb", "1a", 0, 0, 0], ["Pt", "1d", "1/3", "2/3", 0.5], ["Cu", "1f", "2/3", "1/3", 0.5]], "relaxed_in": "r²SCAN", "starting_structure": "a calculated one from the Alexandria database"}, "ground_state": {"method": "r²SCAN", "program": "dft", "energy_above_hull_meV_per_atom": 47, "magnetic_order": "none"}, "notes_on_the_results": {"notes": ["The plasma frequency is 5.72 eV in the ab plane and 7.06 along c, with a root mean square of 6.20. On their own k-mesh, these sums have 0.64 states per eV and atom at the Fermi level.", "The resistivity times λ is 9.10 × 10⁻¹⁶ Ω m² in the ab plane and 6.07 along c, with a harmonic mean of 7.80."]}, "run_times": {"this_property": ["r²SCAN single point with band energies, 3 runs (3 atoms, 1,134 k-points): from 9 s (bands at 144 k-points) to 12 s (bands at 320 k-points) on 4 vCPUs (AMD EPYC), summing to 33 s.", "BoltzTraP2, band interpolation and Boltzmann transport, 2 runs (3 atoms, 3 bands): 9 s (144 irreducible k-points) and 9 s (351 irreducible k-points) on 4 vCPUs (Intel Xeon).", "Together these used 3.4 vCPU-minutes."]}}